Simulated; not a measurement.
{"material": "amorphous ZrO₂", "defect": "interstitial H", "method": "These results are calculated by density functional theory, in the hybrid HSE06 unless a key names another functional. The film is modelled by 6 periodic cells, with no surface, which were chosen from 12 for a low energy and a wide gap. First the learned potential PET-MAD-S 1.6 quenched them from the melt at about 70 K/ps, with springs to keep hot anions from pairing. r²SCAN then aged each by keeping whichever of over 100 local disturbances lowered it, and r²SCAN+rVV10 relaxed it to zero stress. Plain r²SCAN then relaxed its atoms once more. Each site is a random hollow of a cell. The film only relaxes about the defect, and isn't melted or annealed with it, so an impurity that was there during growth may be bonded otherwise. The search can move the defect by a bond or more, and to another place at each charge. Our plane-wave PAW DFT code relaxed each charge at fixed volume and spin, first in r²SCAN (500 eV) from distorted starts and from the neighbouring charges' structures, and then in HSE06 (450 eV) from the best of those, at Γ. Spin–orbit coupling and zero-point motion are left out. Charged cells have Kumagai and Oba's correction, and vertical levels that of Gake et al., both in our own code, with the film's dielectric constants from perturbation theory in r²SCAN, at Γ in one to three of its cells.", "known_error": "In our tests, mostly on vacancies, H and main-group guests in oxides and nitrides, a site's thermodynamic level in HSE06 moved by 0.05 eV in VASP at the same structures (root mean square), by 0.2 in a cell four times as large, and by 0.2 with 60% more starts, which moved a mean of six sites by 0.1. Most hardly moved, and a few by 1 eV or more. Those starts moved HSE06's vertical levels by 0.4 eV, and formation energies in both HSE06 and r²SCAN by 0.2, apart from two sites in Si₃N₄. Where we compared them, HSE06's gaps of such cells lay from about 1.5 eV under measured ones (SiO₂ and AlN) to about 1 over (Nb₂O₅), so whether a level near an edge is in a real film's gap isn't settled.", "check_against_measurements": "In HSE06, eleven vertical levels in amorphous oxides were 0.9 eV from measured absorption, photoemission and detrapping energies (root mean square), which misses our bar of 0.6, though an absorption also has the attraction that these leave out. The error in a change was 1.2 eV, against 2.1 for predicting none. HSE06's thermodynamic levels in two silicate glasses failed against redox potentials in melts: under 80% of pairs were in order, and changes were worse than predicting none. A melt compensates each charge and these cells don't, and the errors follow the defect's charge, by about 1 eV for each unit.", "definitions": "A level is the Fermi level at which two relaxed charges are equal in energy, whatever barrier lies between them. A vertical level keeps the atoms of its first charge, and has no attraction between electron and hole. Each method's edges are its own highest filled and lowest empty levels of the same cell with nothing added. They can be tail states, and they and the film's own traps can lie on the miscoordinated atoms that a fast quench leaves. U is the level at which a charge gains an electron less that at which it loses one. It is given only at sites where every carrier is on or beside the defect, so its mean needn't be the difference of the mean levels. A carrier counts as spread if under about half of it lies in a sphere of 15 atoms' volume. So small a cell can't hold a shallow, hydrogen-like state. A state with no unpaired electron is spin-restricted. Each method has its own state of each charge, which is the lowest that it found, except that one with a spread carrier has to be 0.7 eV lower to count, and one with a carrier trapped elsewhere 0.5 eV. Charges that weren't tried can be lower, as the film itself can trap further carriers. A bond is any contact within 0.45 Å of the covalent radii's sum that no third atom bridges at over 80°. Formation energies have the Fermi level at the method's own valence edge, and exchange atoms with H₂ molecules. They leave out what the glass itself gained, where undoing the defect shows a gain. An atom's spin or share is that in its Voronoi cell.", "charges_tried": ["+1", "0", "−1"], "site": "6 of 12", "place_angstrom": [2.92, 8.36, 1.11], "the_host_cells_atoms_by_number_of_bonds_in_r2scan": {"O": {"2": 3, "3": 46, "4": 23}, "Zr": {"5": 1, "6": 15, "7": 19, "8": 1}}, "structure_before_relaxing_made_from_the_r2scan_host": {"lattice_angstrom": [[10.994, 0.081, 0.074], [0.081, 10.905, 0.126], [0.074, 0.126, 11.398]], "positions_angstrom": {"O1": [4.86, 6.27, 2.72], "O2": [1.33, 9.78, 9.16], "O3": [1.56, 4.63, 2.19], "O4": [8.63, 9.08, 5.44], "O5": [1.15, 8.59, 0.86], "O6": [3.17, 3.55, 7.18], "O7": [1.29, 1.63, 1.76], "O8": [3.25, 0.79, 4.55], "O9": [8.78, 1.88, 11.35], "O10": [1.94, 6.89, 8.3], "O11": [4.23, 0.2, 7.14], "O12": [4.74, 4.0, 4.58], "O13": [1.36, 8.25, 5.72], "O14": [10.68, 7.02, 3.38], "O15": [9.12, 9.49, 0.29], "O16": [6.85, 5.17, 5.95], "O17": [9.93, 2.84, 2.06], "O18": [4.96, 5.86, 8.53], "O19": [7.55, 9.6, 9.31], "O20": [2.74, 5.62, 5.71], "O21": [7.05, 10.8, 6.62], "O22": [7.15, 7.21, 10.56], "O23": [6.08, 8.7, 4.34], "O24": [2.41, 1.27, 8.63], "O25": [8.53, 10.79, 3.04], "O26": [8.61, 3.41, 7.22], "O27": [5.68, 0.13, 3.44], "O28": [7.58, 5.42, 1.07], "O29": [0.25, 1.06, 4.26], "O30": [7.29, 3.99, 10.38], "O31": [9.87, 10.48, 9.27], "O32": [3.7, 9.11, 5.3], "O33": [3.99, 8.4, 8.26], "O34": [10.1, 6.32, 1.08], "O35": [4.88, 6.81, 5.82], "O36": [9.74, 4.17, 11.08], "O37": [2.22, 6.03, 0.09], "O38": [5.79, 3.35, 7.77], "O39": [5.4, 1.76, 5.48], "O40": [8.26, 4.4, 3.23], "O41": [3.13, 10.69, 11.05], "O42": [10.56, 3.95, 4.82], "O43": [4.65, 7.76, 10.76], "O44": [3.84, 3.52, 2.21], "O45": [0.65, 4.57, 8.17], "O46": [1.56, 3.14, 10.99], "O47": [7.77, 1.54, 8.84], "O48": [0.28, 0.12, 0.01], "O49": [0.97, 2.34, 6.91], "O50": [8.19, 2.13, 5.07], "O51": [9.76, 0.25, 6.69], "O52": [10.43, 7.45, 10.1], "O53": [6.68, 10.76, 0.66], "O54": [9.17, 5.47, 8.89], "O55": [4.88, 5.27, 11.4], "O56": [10.93, 6.08, 6.26], "O57": [7.51, 7.74, 2.2], "O58": [3.2, 4.48, 9.71], "O59": [2.13, 3.36, 4.54], "O60": [9.99, 8.19, 7.39], "O61": [2.49, 6.91, 3.2], "O62": [8.65, 6.5, 4.8], "O63": [4.62, 2.54, 10.69], "O64": [10.85, 9.64, 4.29], "O65": [10.77, 2.22, 9.39], "O66": [2.59, 9.57, 2.97], "O67": [6.43, 2.47, 2.07], "O68": [5.2, 10.3, 9.78], "O69": [3.85, 0.82, 1.68], "O70": [1.78, 10.8, 6.7], "O71": [5.13, 8.7, 1.71], "O72": [6.96, 8.06, 7.41], "Zr73": [1.81, 3.17, 8.94], "Zr74": [4.86, 4.76, 6.45], "Zr75": [8.81, 6.31, 2.68], "Zr76": [0.59, 2.77, 3.28], "Zr77": [10.78, 2.15, 0.3], "Zr78": [8.27, 11.0, 10.63], "Zr79": [2.06, 10.68, 1.35], "Zr80": [8.59, 9.63, 7.56], "Zr81": [4.85, 0.69, 11.36], "Zr82": [5.99, 8.37, 9.26], "Zr83": [1.09, 4.3, 6.12], "Zr84": [8.92, 3.3, 9.26], "Zr85": [1.01, 6.73, 1.73], "Zr86": [5.31, 10.55, 5.5], "Zr87": [2.97, 1.64, 6.38], "Zr88": [1.74, 10.13, 4.79], "Zr89": [10.83, 6.56, 8.28], "Zr90": [9.38, 0.24, 4.6], "Zr91": [4.16, 8.17, 3.35], "Zr92": [8.58, 4.17, 5.24], "Zr93": [4.9, 2.08, 3.3], "Zr94": [6.91, 7.29, 5.61], "Zr95": [7.09, 1.93, 6.89], "Zr96": [8.93, 6.11, 10.81], "Zr97": [6.99, 9.75, 2.47], "Zr98": [0.28, 0.51, 7.99], "Zr99": [10.95, 9.33, 10.79], "Zr100": [10.35, 7.87, 5.25], "Zr101": [8.01, 3.36, 1.32], "Zr102": [3.33, 10.3, 8.94], "Zr103": [2.94, 4.11, 0.49], "Zr104": [3.01, 7.53, 6.56], "Zr105": [3.26, 4.99, 3.58], "Zr106": [5.44, 4.09, 9.67], "Zr107": [3.37, 6.56, 9.74], "Zr108": [5.81, 6.78, 0.9], "H109": [2.92, 8.36, 1.11]}}, "gap_in_hse06_ev": 5.24, "gap_in_r2scan_ev": 4.07, "levels": [{"charges": "+1/0", "above_valence_edge_in_hse06_ev": 4.35, "below_conduction_edge_in_hse06_ev": 0.89, "above_valence_edge_in_r2scan_ev": 3.49, "notes_on_hse06": ["Here a carrier lies mainly on the film's atoms beyond the defect's first neighbours at charge 0, in a trap that the film has anyway or that the defect made."]}, {"charges": "0/−1", "above_valence_edge_in_hse06_ev": 3.21, "below_conduction_edge_in_hse06_ev": 2.03, "above_valence_edge_in_r2scan_ev": 2.45, "notes_on_hse06": ["Here a carrier lies mainly on the film's atoms beyond the defect's first neighbours at charge 0, in a trap that the film has anyway or that the defect made."]}, {"charges": "+1/−1", "above_valence_edge_in_hse06_ev": 3.78, "below_conduction_edge_in_hse06_ev": 1.46, "above_valence_edge_in_r2scan_ev": 2.97}], "vertical_levels": [{"from_charge": "−1", "to_charge": "0", "above_valence_edge_in_hse06_ev": 0.43, "below_conduction_edge_in_hse06_ev": 4.81}], "states_in_hse06": [{"charge": "+1", "unpaired_electrons": 0, "carriers": "on or beside the defect", "lowest_of_the_charges_tried_at_fermi_levels": "below 3.78 eV", "formation_energy_in_hse06_ev": -3.12, "formation_energy_in_r2scan_ev": -2.33, "correction_included_in_hse06_ev": 0.1, "bonds_of_the_added_H": "O at 0.97 Å", "unpaired_electrons_tried_in_either_method": [0], "starts": {"HSE06": 1, "r²SCAN": 25}, "largest_force_ev_per_angstrom": 0.045, "relaxed_positions_of_atoms_that_moved_over_0.15_angstrom": {"O18": [5.06, 6.03, 8.77], "O43": [4.56, 7.82, 10.9], "Zr108": [5.86, 6.7, 1.03], "H109": [4.17, 8.53, -0.1]}}, {"charge": "0", "unpaired_electrons": 1, "carriers": "some trapped elsewhere in the film", "formation_energy_in_hse06_ev": 1.23, "formation_energy_in_r2scan_ev": 1.16, "bonds_of_the_added_H": "O at 0.97 Å", "atoms_with_most_spin": [{"atom": "Zr74", "spin": 0.27, "from_the_added_atom_angstrom": 6.2, "bonds": "O at 2.04, O at 2.12, O at 2.15, O at 2.17, O at 2.18, O at 2.45, O at 2.75 Å"}, {"atom": "Zr104", "spin": 0.26, "from_the_added_atom_angstrom": 5.0, "bonds": "O at 2.02, O at 2.12, O at 2.12, O at 2.17, O at 2.17, O at 2.18 Å"}, {"atom": "Zr107", "spin": 0.1, "from_the_added_atom_angstrom": 2.8, "bonds": "O at 2.02, O at 2.04, O at 2.11, O at 2.12, O at 2.18, O at 2.31, O at 2.80 Å"}], "other_minima": [{"uncorrected_energy_over_this_in_hse06_ev": 0.3, "unpaired_electrons": 1}, {"uncorrected_energy_over_this_in_hse06_ev": 0.79, "unpaired_electrons": 1, "carriers": "on or beside the defect"}], "unpaired_electrons_tried_in_either_method": [1], "starts": {"HSE06": 3, "r²SCAN": 26}, "largest_force_ev_per_angstrom": 0.041, "relaxed_positions_of_atoms_that_moved_over_0.15_angstrom": {"O18": [5.23, 6.06, 8.85], "O20": [2.65, 5.62, 5.58], "O43": [4.56, 7.78, 10.89], "Zr107": [3.32, 6.54, 9.61], "Zr108": [5.87, 6.7, 1.04], "H109": [4.15, 8.47, -0.1]}}, {"charge": "−1", "unpaired_electrons": 0, "lowest_of_the_charges_tried_at_fermi_levels": "above 3.78 eV", "formation_energy_in_hse06_ev": 4.44, "formation_energy_in_r2scan_ev": 3.6, "correction_included_in_hse06_ev": 0.07, "bonds_of_the_added_H": "Zr at 1.88, Zr at 1.91 Å", "other_minima": [{"uncorrected_energy_over_this_in_hse06_ev": 0.2, "unpaired_electrons": 0}], "unpaired_electrons_tried_in_either_method": [0], "starts": {"HSE06": 2, "r²SCAN": 18}, "largest_force_ev_per_angstrom": 0.007, "relaxed_positions_of_atoms_that_moved_over_0.15_angstrom": {"O1": [5.0, 6.34, 2.87], "O3": [1.39, 4.59, 2.21], "O37": [2.01, 6.03, -0.11], "O44": [3.74, 3.4, 2.21], "O63": [4.79, 2.38, 10.53], "H109": [3.33, 5.64, 1.65]}}]}